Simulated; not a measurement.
{"formula": "Sr2MgNbO6", "space_group": "Fm-3m", "property": "relaxed structure and formation energy", "method": {"name": "r²SCAN", "program": "dft", "known_error": "On oxides and halides in our tests, it missed measured formation enthalpies by 0.07 eV per atom and volumes by 1% on average. Its competing phases and elements may have used any of our builds. Put on one zero, their energies agreed within 0.13 meV per atom in nine of ten, but about one magnetic run in fifty ended in another state."}, "notes": ["A learned potential took the relaxation's first steps, and DFT finished it. No distortion of lower symmetry was looked for, except any that an order of spins or orbitals brings, so the crystal may be unstable against one.", "The hull is built from a list of measured and predicted phases of these elements, in the same method. Most of those were relaxed by a learned potential and then loosely by DFT, which in a few left the potential's cell as it was.", "In our tests the cohesive energies of 22 transition metals missed by 0.4 eV per atom on average, and a compound carries its elements' errors in proportion.", "The states at the Fermi level are averaged over about 0.1 eV.", "The formation energy is relative to fcc Sr (ferromagnetic in r²SCAN, unlike the real metal; the moments lower that metal by about 8 meV per Sr atom), hcp Mg, bcc Nb and O₂ molecules.", "Our list of phases has no other structure of this formula, so none was compared.", "r²SCAN can give a metal moments that are too large, or that the real one lacks, and can choose the wrong order."], "caution": "Some of these results are doubtful; see the notes after them.", "structure": {"cell": {"a": 8.004}, "sites": [["Sr", "8c", 0.25, 0.25, 0.25], ["Mg", "4a", 0, 0, 0], ["Nb", "4b", 0.5, 0.5, 0.5], ["O", "24e", 0.2537, 0, 0]], "relaxed_in": "r²SCAN", "before_relaxation": {"source": "a calculated one from the Open Quantum Materials Database", "space_group": "Fm-3m", "cell": {"a": 8.008}, "sites": [["Sr", "8c", 0.25, 0.25, 0.25], ["Mg", "4a", 0, 0, 0], ["Nb", "4b", 0.5, 0.5, 0.5], ["O", "24e", 0.2515, 0, 0]]}}, "values": {"formation_energy_eV_per_atom": -2.934, "energy_above_hull_meV_per_atom": 91, "cohesive_energy_eV_per_atom": 5.81, "band_gap_eV": 0.0, "states_at_fermi_level_per_eV_per_atom": 0.32, "unenhanced_sommerfeld_coefficient_mJ_per_K2_per_mol_of_atoms": 0.75, "density_g_per_cm3": 5.03, "volume_Å3_per_atom": 12.82, "magnetic_order": "ferromagnetic", "kind_of_order_is_decided_in_this_method": true, "net_moment_μB_per_formula_unit": 1.0, "dimensions_of_bonding": 3, "is_polar": false, "nearest_neighbours_Å": {"Nb–O": 1.97, "Mg–O": 2.03, "Sr–O": 2.83}, "neighbours": {"Sr": "12 O at 2.83 Å [SrO₁₂ cuboctahedron]", "Mg": "6 O at 2.03 Å [MgO₆ octahedron]", "Nb": "6 O at 1.97 Å [NbO₆ octahedron]", "O": "1 Nb at 1.97 Å, 1 Mg at 2.03 Å and 4 Sr at 2.83 Å"}, "shortest_distances_of_other_pairs_Å": {"Sr–Mg": 3.47, "Sr–Nb": 3.47}, "lowest_mixture_of_other_formulas": [{"formula": "Sr3MgNb2O9", "space_group": "P-3c1", "share_of_atoms": 0.75, "formation_energy_eV_per_atom": -3.218, "structure_is_from": "our own calculations"}, {"formula": "SrO2", "space_group": "C2/c", "share_of_atoms": 0.15, "formation_energy_eV_per_atom": -2.097, "structure_is_from": "OQMD"}, {"formula": "MgO", "space_group": "Fm-3m", "share_of_atoms": 0.1, "formation_energy_eV_per_atom": -2.973, "structure_is_from": "the Materials Project"}], "energy_above_that_mixture_meV_per_atom": 91}, "notes_on_the_results": {"notes": ["Through its 12 O, Sr shares faces with 6 Sr, 4 Mg and 4 Nb, and corners with 12 Sr. Through its 6 O, Mg shares faces with 8 Sr, and corners with 6 Nb. Through its 6 O, Nb shares faces with 8 Sr, and corners with 6 Mg.", "The SrO₂ in the mixture lies 9 meV per atom below a measured form, which is in space group I4/mmm (COD 1010114).", "The crystal's carriers and moments are those of holes in its anions' p bands. A functional without exact exchange spreads such holes too far, and so can a hybrid on the same symmetric structure. A real crystal would probably trap them, on single anions or in bonds between two, and not be a magnetic metal."]}, "run_times": {"relaxation_and_ground_state": ["The learned potential PET-MAD, first guess at the structure, which DFT may not use (10 atoms): 13 s on 4 vCPUs (AMD EPYC).", "r²SCAN single point, 14 runs: from 5 s (10 atoms, 6×6×6 k-mesh, light settings) to 45 s (20 atoms, 108 k-points, spin-polarised, light settings) on 4 vCPUs (Intel Xeon), summing to 4.5 min.", "r²SCAN relaxation (10 atoms, 7×7×7 k-mesh, spin-polarised, 5 steps): 12 s on 16 vCPUs (Intel Xeon).", "r²SCAN single point with band energies (10 atoms, 9×9×9 k-mesh, bands at 72 k-points, spin-polarised): 8 s on 16 vCPUs (AMD EPYC).", "r²SCAN single point with band energies (10 atoms, 9×9×9 k-mesh, bands at 2 k-points, spin-polarised): 12 s on 4 vCPUs (Intel Xeon).", "Together these used 25 vCPU-minutes."]}}